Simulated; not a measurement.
{"formula": "YbS", "space_group": "Fm-3m", "property": "relaxed structure and ground state", "method": {"name": "r²SCANh", "program": "our DFT code", "in_general": "The crystal is relaxed with density functional theory in our DFT code, a plane-wave PAW code, using r²SCANh, a hybrid of r²SCAN with a tenth of exact exchange, with spin. DFT starts from a learned potential's guess (PET-MAD or PET-OMat) where that lies near the starting structure, and from the starting structure too where the guess goes far. A few collinear magnetic orders are tried wherever a moment survives, and the relaxation keeps the starting symmetry unless such an order lowers it. All this is at 0 K, for perfectly ordered crystals, without zero-point energy, spin–orbit coupling, a Hubbard U or long-range dispersion forces. Here r²SCAN relaxes each crystal first and searches its magnetic orders. r²SCANh then relaxes it again on a coarser k-mesh, and its energy is corrected to the usual mesh by the change that r²SCAN shows between the two. That leaves an error of about 2 meV per atom in an insulator, and up to 20 in a metal. Where both functionals give a crystal no moments and a gap of over 0.15 eV, and r²SCAN shows that the coarser mesh displaces its structure, that is corrected in the same way.", "caveats": ["With divalent ytterbium a hybrid's gap can depend on the code. In HSE06, on the same structures of YbS, YbSe and YbTe, VASP's gap was narrower than that of our DFT code by 12 to 17%, which is about 0.1 eV. In those DFT code is probably nearer to HSE06's own result, since its all-electron and PAW gaps differed by 1% in YbSe, though no independent code has confirmed that. YbB₆ went the other way, with a small gap in VASP and none in our DFT code."]}, "notes": ["Yb's 4f electrons are in the valence. Functionals often place such levels poorly, and we haven't tested r²SCANh on them.", "r²SCANh began from r²SCAN's result, and ran on a coarser k-mesh. Its energy is corrected to the usual mesh by the change that r²SCAN shows between the two, which in a metal leaves it uncertain by 5 to 20 meV per atom."], "structure": {"cell": {"a": 5.629}, "sites": [["Yb", "4a", 0, 0, 0], ["S", "4b", 0.5, 0.5, 0.5]], "relaxed_in": "r²SCANh", "starting_structure": "a measured one from the Crystallography Open Database", "before_relaxation": {"space_group": "Fm-3m", "cell": {"a": 5.677}, "sites": [["Yb", "4a", 0, 0, 0], ["S", "4b", 0.5, 0.5, 0.5]]}}, "values": {"volume_Å3_per_atom": 22.3, "density_g_per_cm3": 7.64, "formation_energy_eV_per_atom": -2.489, "band_gap_eV": 0.1, "least_direct_gap_eV": 0.25, "magnetic_order": "none"}, "measured": ["Measured at an unlisted temperature: a = 5.677 Å (Valence Instab. Relat. Narrow-Band Phenom., Proc. Int. Conf., page 61, 1977; COD 1538573). The relaxed volume is 2.5% smaller."], "notes_on_the_results": {"notes": ["Relaxed YbS: space group Fm-3m, 2 atoms in the primitive cell, 22.30 Å³ per atom, 7.64 g/cm³", "Neighbours: Yb has 6 S at 2.81 Å [YbS₆ octahedron]. S has 6 Yb at 2.81 Å. The shortest Yb–Yb distance is 3.98 Å.", "Formation energy: −2.489 eV per atom, from fcc Yb (space group Fm-3m) and orthorhombic S₈ (space group Fddd).", "Magnetism: no moments. No lower state with moments came from a search in r²SCAN.", "r²SCAN had relaxed the crystal to 21.46 Å³ per atom.", "Band gap (r²SCANh): 0.10 eV, indirect, from Γ to X. The least direct gap is 0.25 eV, at X. On this structure r²SCAN has no gap."]}, "run_times": {"this_calculation": ["Our DFT code, r²SCAN single point, 6 runs (2 atoms): from 2 s (11×11×11 k-mesh, light settings) to 8 s (11×11×11 k-mesh, spin-polarised, light settings) on 4 vCPUs (Intel Xeon), summing to 24 s.", "Our DFT code, r²SCAN relaxation, 2 runs (2 atoms): 20 s (17×17×17 k-mesh, 2 steps) and 39 s (12×12×12 k-mesh, 7 steps) on 4 vCPUs (Intel Xeon).", "Our DFT code, r²SCANh relaxation (2 atoms, 1,024 k-points, 4 steps): 7.6 min on 16 vCPUs (Intel Xeon).", "Our DFT code, r²SCAN single point with band energies (2 atoms, 1,024 k-points, bands at 177 k-points): 3 s on 4 vCPUs (Intel Xeon).", "Our DFT code, r²SCANh single point (2 atoms, 7×7×7 k-mesh): 15 s on 16 vCPUs (Intel Xeon).", "Our DFT code, r²SCANh single point with band energies, 3 runs (2 atoms, 7×7×7 k-mesh): from 15 s (bands at 3 k-points) to 49 s (bands at 4 k-points) on 16 vCPUs (Intel Xeon), summing to 91 s.", "Together these used 2.6 vCPU-hours."]}}